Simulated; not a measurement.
{"formula": "HfTiNb2C4", "space_group": "P2/m", "property": "electric field gradients and quadrupole couplings", "method": {"name": "r²SCAN", "program": "dft", "known_error": "In our tests on 74 crystals, 83 quadrupole couplings of various elements lay typically 10% from the measured ones, and within 25% four times in five, though small ones can be far off."}, "notes": ["The gradients are for atoms at rest. Vzz is the tensor's principal value of largest size. A coupling is the size of eQVzz/h, for the isotope's tabulated quadrupole moment Q (Stone, IAEA, INDC(NDS)-0833, 2021). A site's number counts its element's sites in the structure's order.", "Spin–orbit coupling is left out, which can move the gradients at and beside Hf. In our tests it moved some heavy elements' by next to nothing, and Bi's in Bi₂Se₃ by over half."], "caution": "Some of these results are doubtful; see the notes after them.", "structure": {"cell": {"a": 5.485, "b": 3.173, "c": 5.499, "beta": 109.35}, "sites": [["Hf", "1a", 0, 0, 0], ["Ti", "1e", 0.5, 0.5, 0], ["Nb", "1f", 0, 0.5, 0.5], ["Nb", "1g", 0.5, 0, 0.5], ["C", "2m", 0.2554, 0, 0.7504], ["C", "2n", 0.2563, 0.5, 0.2533]], "relaxed_in": "r²SCAN", "starting_structure": "a calculated one from the Alexandria database"}, "values": {"sites": {"Hf": {"Vzz_1e21_V_per_m2": 2.46, "asymmetry": 0.68, "isotope": "177Hf", "quadrupole_coupling_size_MHz": 201, "highest_NQR_line_MHz": 41.0}, "Ti": {"Vzz_1e21_V_per_m2": 0.81, "asymmetry": 0.91, "isotope": "49Ti", "quadrupole_coupling_size_MHz": 4.83, "highest_NQR_line_MHz": 0.944}, "Nb1": {"Vzz_1e21_V_per_m2": -2.11, "asymmetry": 0.06, "Vzz_axis": "along c", "isotope": "93Nb", "quadrupole_coupling_size_MHz": 16.4, "highest_NQR_line_MHz": 2.73}, "Nb2": {"Vzz_1e21_V_per_m2": -1.89, "asymmetry": 0.04, "Vzz_axis": "at 50° to its shortest bond (to C)", "isotope": "93Nb", "quadrupole_coupling_size_MHz": 14.6, "highest_NQR_line_MHz": 2.43}, "C1": {"Vzz_1e21_V_per_m2": -0.32, "asymmetry": 0.1}, "C2": {"Vzz_1e21_V_per_m2": 0.28, "asymmetry": 0.23}}}, "ground_state": {"method": "r²SCAN", "program": "dft", "energy_above_hull_meV_per_atom": 20, "magnetic_order": "none"}, "notes_on_the_results": {"notes": ["By Löwdin's projections, Nb1's d orbitals hold 3.87 electrons, and dxy + dx²−y² − (dxz + dyz)/2 − dz² is −0.04, with z along the axis of Vzz; Nb2's d orbitals hold 3.87 electrons, and dxy + dx²−y² − (dxz + dyz)/2 − dz² is −0.03, with z along the axis of Vzz. These counts move charge from anions to cations, so they compare only between sites with like neighbours, and to about 0.03 electron. A positive imbalance makes Vzz more positive, but uneven p orbitals, which aren't counted, often outweigh it.", "At Hf, Ti, C1 and C2, a coarser mesh of k-points may change the gradient by up to a quarter, or by 0.04 × 10²¹ V/m² where it is small.", "Where the asymmetry is near 1, Vzz's sign and axis say little."]}, "run_times": {"this_property": ["r²SCAN single point with electric field gradients, 2 runs (8 atoms): 15 s (1,920 k-points) and 22 s (4,290 k-points) on 16 vCPUs (AMD EPYC).", "r²SCAN single point (8 atoms, 960 k-points): 8 s on 16 vCPUs (AMD EPYC).", "Together these used 12 vCPU-minutes."]}}